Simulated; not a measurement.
{"formula": "CuInSeS", "space_group": "I2_12_12_1", "property": "Seebeck coefficient against doping and temperature", "of": {"carriers": "holes"}, "method": {"name": "Boltzmann equation at a constant relaxation time, on HSE06's bands with spin–orbit coupling", "program": "The DFT code and BoltzTraP2 26.3.1", "known_error": "In our tests on 16 doped crystals with gaps under 1 eV in r²SCAN, it missed 66 measured coefficients by 20 μV/K in the median, and nine in ten by under 70. Our tests had bands that were fitted to HSE06's levels at fewer k-points."}, "notes": ["Each mass is that of one parabolic band with as many holes and the same conductivity or Seebeck coefficient.", "The values without an axis are for grains of all orientations side by side.", "While one sign of carrier conducts, the coefficient depends on how the relaxation time changes with energy, and not on its length. The second set of values has scattering in proportion to the density of states, which in doped crystals missed measurements by more, nearly always falling short, and sometimes had the wrong sign.", "Doping only moves the Fermi level in the static crystal's bands, which is crude at 10²¹ per cm³. Phonon drag and polarons are left out, and whether the crystal can be so doped or so heated isn't calculated.", "The remaining notes are on the crystal's structure and ground state.", "r²SCAN puts Cu's and Ag's filled d levels too high, so such a compound's gap is typically 0.6 to 1.1 eV too narrow, and can close."], "caution": "Some of these results are doubtful; see the notes after them.", "structure": {"cell": {"a": 5.654, "b": 5.663, "c": 11.411}, "sites": [["Cu", "4c", 0, 0.25, 0.1399], ["In", "4c", 0, 0.25, 0.6274], ["Se", "4b", 0.25, 0.464, 0], ["S", "4a", 0.2276, 0, 0.25]], "relaxed_in": "r²SCAN", "starting_structure": "a calculated one from the Materials Project"}, "values": {"net_doping_per_cm3": [1e+18, 1e+19, 1e+20, 1e+21], "seebeck_coefficient_microvolt_per_K": {"300 K": [541, 347, 176, 66], "600 K": [666, 468, 278, 118], "900 K": [672, 530, 335, 156]}, "seebeck_coefficient_with_scattering_by_density_of_states_microvolt_per_K": {"300 K": [453, 261, 103, 37], "600 K": [574, 379, 196, 68], "900 K": [-277, 420, 256, 96]}, "seebeck_coefficient_by_axis_microvolt_per_K": {"a": {"300 K": [541, 347, 177, 67], "600 K": [666, 469, 279, 118], "900 K": [670, 529, 334, 153]}, "b": {"300 K": [543, 348, 178, 67], "600 K": [668, 470, 280, 119], "900 K": [672, 532, 337, 157]}, "c": {"300 K": [540, 345, 174, 65], "600 K": [663, 465, 275, 117], "900 K": [673, 528, 333, 156]}}, "conductivity_over_relaxation_time_1e18_per_ohm_m_s": {"300 K": [0.033, 0.33, 3.2, 31], "600 K": [0.032, 0.31, 3.1, 30], "900 K": [0.031, 0.3, 3.0, 28]}, "conductivity_over_relaxation_time_by_axis_1e18_per_ohm_m_s": {"a": {"300 K": [0.033, 0.33, 3.1, 31], "600 K": [0.031, 0.31, 3.1, 30], "900 K": [0.031, 0.3, 2.9, 28]}, "b": {"300 K": [0.033, 0.33, 3.2, 32], "600 K": [0.032, 0.32, 3.2, 31], "900 K": [0.032, 0.31, 3.0, 29]}, "c": {"300 K": [0.034, 0.34, 3.3, 30], "600 K": [0.032, 0.32, 3.1, 29], "900 K": [0.031, 0.3, 2.9, 28]}}, "undoped_seebeck_coefficient_microvolt_per_K": {"600 K": -582, "900 K": -370}, "undoped_seebeck_coefficient_with_scattering_by_density_of_states_microvolt_per_K": {"600 K": -798, "900 K": -518}, "undoped_seebeck_coefficient_by_axis_microvolt_per_K": {"a": {"600 K": -587, "900 K": -374}, "b": {"600 K": -591, "900 K": -376}, "c": {"600 K": -566, "900 K": -360}}, "undoped_conductivity_over_relaxation_time_1e18_per_ohm_m_s": {"600 K": 0.00038, "900 K": 0.017}, "undoped_conductivity_over_relaxation_time_by_axis_1e18_per_ohm_m_s": {"a": {"600 K": 0.00038, "900 K": 0.017}, "b": {"600 K": 0.00039, "900 K": 0.017}, "c": {"600 K": 0.00036, "900 K": 0.016}}, "undoped_carriers_of_each_sign_per_cm3": {"600 K": 1600000000000000.0, "900 K": 8e+16}, "fermi_level_below_the_valence_band_top_eV": {"300 K": [-0.09, -0.03, 0.05, 0.2], "600 K": [-0.25, -0.13, 0.0, 0.19], "900 K": [-0.43, -0.26, -0.07, 0.16]}, "conductivity_mass_in_electron_masses": {"300 K": [0.84, 0.85, 0.88, 0.91], "600 K": [0.89, 0.9, 0.9, 0.94], "900 K": [0.94, 0.94, 0.95, 1.0]}, "seebeck_mass_in_electron_masses": {"300 K": [1.5, 1.5, 1.7, 2.3], "600 K": [1.9, 1.9, 2.0, 2.2], "900 K": [2.1, 2.1, 2.1, 2.1]}, "highest_power_factor_over_relaxation_time_1e10_W_per_m_K2_s": {"300 K": 14, "600 K": 42, "900 K": 68}, "doping_at_that_power_factor_per_cm3": {"300 K": 6e+20, "600 K": 9e+20, "900 K": 1e+21}, "seebeck_coefficient_at_that_power_factor_microvolt_per_K": {"300 K": 87, "600 K": 127, "900 K": 156}, "with_a_coefficient_of_at_least_100_microvolt_per_K": {"highest_power_factor_over_relaxation_time_1e10_W_per_m_K2_s": {"300 K": 14}, "doping_at_that_power_factor_per_cm3": {"300 K": 4e+20}, "seebeck_coefficient_at_that_power_factor_microvolt_per_K": {"300 K": 100}}, "gap_of_these_bands_eV": 0.97}, "ground_state": {"method": "r²SCAN", "program": "dft", "energy_above_hull_meV_per_atom": 5, "magnetic_order": "none"}, "notes_on_the_results": {"notes": ["HSE06's levels were calculated at every k-point. A rough fit to them, from r²SCAN's bands, served only to choose the first of those k-points.", "The bands have a gap of 0.97 eV, against a gap of 0.19 eV in r²SCAN with spin–orbit coupling. HSE06 was made self-consistent on a thin k-mesh, which can widen a narrow gap by about 0.05 eV.", "Within 0.3 eV of their top, the valence bands have maxima at Γ (one valley, shared by 2 bands) and at Γ (one valley, 0.12 eV lower).", "The sums count the calculated bands' states within 1.2 eV of the band edges, with BoltzTraP2's limit on the Fermi function's argument (fd._FD_XMAX) set to 60. For the second set, our script finds the mean squared velocity at each energy in bins of 0.005 meV, on up to eight randomly shifted k-meshes.", "BoltzTraP2 interpolated the bands from 239 k-points that symmetry leaves distinct, and misses further points near the edges by about 2 meV. As a check, the sums were repeated with those further points in the interpolation, with other random shifts. That changes the given tables of Seebeck coefficients and conductivities by 1% or less, with a coefficient's size taken as at least 86 μV/K and at most 500.", "The undoped crystal's own electrons and holes change the coefficient by 10 μV/K or more up to 10¹⁸ per cm³ at 900 K, and the second set's often at heavier doping and lower temperature too. Those values hang on the gap, and on giving electrons and holes the same relaxation time.", "The undoped values hang on the gap, and the coefficient above all on the assumption that electrons and holes have the same relaxation time. At 600 and 900 K they hold only for a perfect crystal, since a real one's defects can outnumber so few carriers. At 300 K so few carriers cross the gap that they aren't given.", "The highest power factor is sought among the dopings of 10¹⁷ to 10²¹ per cm³ that give the coefficient the carriers' own sign, and leave the Fermi level within 0.5 eV of the gap. At 900 K it is still rising at one of those limits. At 300 K its coefficient is under 100 μV/K in size, so the carriers' own conduction of heat would leave a poor thermoelectric."]}, "run_times": {"this_property": ["r²SCAN+SOC single point with band energies, 8 runs (8 atoms, 96 k-points): from 13 s (bands at 6 k-points) to 32 s (bands at 103 k-points) on 16 vCPUs (AMD EPYC), summing to 2.8 min.", "Gaussian-process model of a hybrid's correction to the bands, 4 runs: 1 to 3 s each on 4 vCPUs (AMD EPYC), summing to 8 s.", "HSE06+SOC single point with band energies, 5 runs (8 atoms, 16 k-points, light settings): from 3.2 min (bands at 19 k-points) to 20 min (bands at 135 k-points) on 16 vCPUs, summing to 49 min.", "BoltzTraP2, band interpolation and Boltzmann transport, 2 runs (8 atoms, 10 bands): 32 s (271 irreducible k-points) and 39 s (239 irreducible k-points) on 4 vCPUs (AMD EPYC).", "BoltzTraP2, band interpolation and search for valleys (8 atoms, 10 bands, 239 irreducible k-points): 14 s on 4 vCPUs (AMD EPYC).", "Together these used 14 vCPU-hours."]}}